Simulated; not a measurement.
{"formula": "HoIr2", "space_group": "Fd-3m", "property": "relaxed structure and ground state", "method": {"name": "r²SCAN", "program": "our DFT code", "spin_orbit_shift_from": {"band gap": "r²SCAN+SOC in VASP"}, "in_general": "The crystal is relaxed with density functional theory in our DFT code, a plane-wave PAW code, using r²SCAN, a meta-GGA functional, with spin. DFT starts from a learned potential's guess (PET-MAD or PET-OMat) where that lies near the starting structure, and from the starting structure too where the guess goes far. A few collinear magnetic orders are tried wherever a moment survives, and the relaxation keeps the starting symmetry unless such an order lowers it. All this is at 0 K, for perfectly ordered crystals, without zero-point energy, spin–orbit coupling, a Hubbard U or long-range dispersion forces.", "caveats": ["Holding 4f in the core leaves false steps in formation energy. Beyond La's own error against measurement, our sesquioxides in plain r²SCAN are bound too weakly by 0.4 eV for each Pr, 0.25 for Nd and 0.1 for Sm, and too strongly by up to 0.1 for Tb to Er and 0.2 for Tm.", "The steps are smaller in alloys. The energy above competing phases mostly cancels these steps. A frozen 4f shell overstates the lanthanides' contraction. In our r²SCAN tests against measured cells, insulators' volumes were typically 2% too large with Pr or Nd and 1 to 2% too small with Dy to Tm, against 0.5% too large with Y, La or Lu.", "Our PAW files hold the 4f electrons of Ho in the core, as those of a trivalent ion, so its 4f moments and levels are left out unless a method treats that shell by name."]}, "notes": ["Ho is calculated as trivalent, with its 4f electrons held in the core, so their moment and levels are left out. Its PAW file is pslibrary's, regenerated by Quantum ESPRESSO 7.5's atomic code with an added f projector that was set by agreement with VASP.", "Holding 4f in the core leaves false steps in formation energy. Beyond La's own error against measurement, our sesquioxides in plain r²SCAN are bound too weakly by 0.4 eV for each Pr, 0.25 for Nd and 0.1 for Sm, and too strongly by up to 0.1 for Tb to Er and 0.2 for Tm. Gd's and Lu's, with 4f in the valence, are 0.15 and 0.2 too weak on that scale. The steps are smaller in alloys. The energy above competing phases mostly cancels these steps. A frozen 4f shell overstates the lanthanides' contraction. In our r²SCAN tests against measured cells, insulators' volumes were typically 2% too large with Pr or Nd and 1 to 2% too small with Dy to Tm, against 0.5% too large with Y, La or Lu."], "structure": {"origin_choice": 2, "cell": {"a": 7.507}, "sites": [["Ho", "8a", 0.125, 0.125, 0.125], ["Ir", "16d", 0.5, 0.5, 0.5]], "relaxed_in": "r²SCAN", "starting_structure": "a measured one from the Crystallography Open Database", "before_relaxation": {"space_group": "Fd-3m", "origin_choice": 2, "cell": {"a": 7.503}, "sites": [["Ho", "8a", 0.125, 0.125, 0.125], ["Ir", "16d", 0.5, 0.5, 0.5]]}}, "values": {"volume_Å3_per_atom": 17.63, "density_g_per_cm3": 17.25, "band_gap_eV": 0.0, "band_gap_with_spin_orbit_eV": 0.0, "magnetic_order_without_4f_moments": "none"}, "measured": ["Measured at an unlisted temperature: a = 7.503 Å (Felcher and Koehler, Physical Review 131, 1518, 1963; COD 1523599). The relaxed volume is 0.2% larger."], "notes_on_the_results": {"notes": ["Relaxed HoIr₂: space group Fd-3m, 6 atoms in the primitive cell, 17.63 Å³ per atom, 17.25 g/cm³", "Neighbours: Ho has 12 Ir at 3.11 Å and 4 Ho at 3.25 Å. Ir has 6 Ir at 2.65 Å and 6 Ho at 3.11 Å [icosahedron].", "Formation energy: −0.920 eV per atom, from hcp Ho (space group P6_3/mmc) and fcc Ir (space group Fm-3m).", "Magnetism: no moments. No lower state came from starting with parallel spins. Ho's 4f moment is left out, since its 4f electrons are held in the core.", "Band gap (r²SCAN): none, so it is a metal. The density of states at the Fermi level, averaged over about 0.1 eV, is 0.52 per eV per atom.", "In VASP's r²SCAN it is a metal with spin–orbit coupling and without it. The coupling raises the density of states at the Fermi level by 0.12 per eV per atom, which would take the value in our DFT code's r²SCAN to 0.64.", "In VASP's r²SCAN the coupling lowers the formation energy by 0.020 eV per atom, which would take the value in our DFT code's r²SCAN to −0.940."]}, "run_times": {"this_calculation": ["Our DFT code, r²SCAN single point, 5 runs (6 atoms): from 7 s (7×7×7 k-mesh, light settings) to 11 s (1,024 k-points) on 4 vCPUs (Intel Xeon), summing to 46 s.", "Our DFT code, r²SCAN relaxation (6 atoms, 7×7×7 k-mesh, 5 steps): 13 s on 4 vCPUs (Intel Xeon).", "Our DFT code, r²SCAN single point with band energies (6 atoms, 432 k-points, bands at 83 k-points): 7 s on 4 vCPUs (AMD EPYC)."]}}